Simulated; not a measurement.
{"formula": "Ti13Co8Al9", "space_group": "R3m", "property": "orbital make-up of the electronic states", "method": {"name": "r²SCAN, with Löwdin's projections of the states", "program": "our DFT code", "known_error": "In our tests on 61 crystals, our DFT code and VASP agreed within 0.05 eV on a centre and 1 point on a share nine times in ten, but another choice of orbitals often changes a share by 10 to 60% of itself, and typically moves a centre by 0.1 eV, or by 0.3 for an early metal's d and 0.7 for a metal's p."}, "notes": ["Our DFT code projects the states on free atoms' orbitals, made orthogonal by Löwdin's method, and our own script averages over energy, so counts and shares are approximate.", "A shell's centre is the mean energy of the middle 80% of its filled states, over all its element's atoms, and its marks are the means around their 10% and 90% points. Its count includes its share of the bonds, so a formally empty shell has one too.", "Energies are from the Fermi level, and states are counted down to −12 eV, or −17 for Ti 3d and Al 3p. A shell may have gaps between its marks, so its centre is a mean and needn't be a level. Weight in a distant band can pull a mark far out, and the centre too.", "Densities of states are of both spins, and are converged to about 5%, except beside narrow peaks and in dips. Those at the Fermi level are averaged over about 0.1 eV, so beside a steep edge they take in its tail.", "The rest of the states lies in shells that aren't named, such as most elements' outer s, or in no orbital, as between the atoms. Most metals' empty p shells aren't projected on, so their neighbours' counts and shares take in part of that weight.", "The remaining notes are on the crystal's structure and ground state.", "r²SCAN can give a metal moments that are too large, or that the real one lacks, and can choose the wrong order."], "caution": "The crystal's structure or ground state is in some doubt; see the notes after the results.", "structure": {"cell": {"a": 8.414, "c": 20.676}, "sites": [["Ti", "3a", 0, 0, 0], ["Ti", "9b", 0.123, 0.877, 0.3389], ["Ti", "9b", 0.1369, 0.8631, 0.6882], ["Ti", "9b", 0.1736, 0.8264, 0.8269], ["Ti", "9b", 0.2054, 0.7946, 0.2155], ["Co", "3a", 0, 0, 0.1204], ["Co", "3a", 0, 0, 0.6235], ["Co", "9b", 0.1658, 0.8342, 0.9534], ["Co", "9b", 0.1688, 0.8312, 0.4542], ["Al", "3a", 0, 0, 0.2386], ["Al", "3a", 0, 0, 0.4486], ["Al", "3a", 0, 0, 0.7792], ["Al", "9b", 0.1585, 0.8415, 0.0806], ["Al", "9b", 0.215, 0.785, 0.5666]], "relaxed_in": "r²SCAN", "starting_structure": "a calculated one from the Materials Project"}, "values": {"filled_shells": {"Ti 3d": {"electrons_per_atom": 2.9, "centre_eV": -1.94, "lower_mark_eV": -4.2, "upper_mark_eV": -0.6}, "Co 3d": {"electrons_per_atom": 7.9, "centre_eV": -2.21, "lower_mark_eV": -3.3, "upper_mark_eV": -1.2}, "Al 3p": {"electrons_per_atom": 2.6, "centre_eV": -3.13, "lower_mark_eV": -6.1, "upper_mark_eV": -0.9}}, "states_at_the_fermi_level_per_eV_per_atom": 0.31, "mean_states_per_eV_per_atom_in_ranges_from_the_fermi_level": {"−1.5 to 0 eV": 0.78, "−0.3 to 0 eV": 0.25, "0 to 0.3 eV": 0.35, "0 to 1.5 eV": 0.98}, "shares_at_the_fermi_level_percent": {"Ti 3d": 60, "Co 3d": 25, "Al 3p": 8, "the rest": 6}, "states_at_the_fermi_level_per_eV_per_atom_of_its_element": {"Ti 3d": 0.43, "Co 3d": 0.29, "Al 3p": 0.086}}, "ground_state": {"method": "r²SCAN", "program": "our DFT code", "energy_above_hull_meV_per_atom": 0, "magnetic_order": "ferrimagnetic", "kind_of_order_is_decided_in_this_method": false}, "notes_on_the_results": {"notes": ["Within 1.5 eV of the Fermi level the density of states, per eV and atom and averaged over about 0.1 eV, is highest (1.30) at −1.45 eV. Within 1.5 eV of the Fermi level it is lowest (0.19) at −0.15 eV.", "The remaining notes are on the crystal's structure and ground state.", "The magnetic order is undecided, since the lowest states are too close to rank with confidence.", "In its magnetic order, a distortion shifts atoms by up to 0.02 Å, which is averaged out in the structure that is given."]}, "run_times": {"this_property": ["Our DFT code, r²SCAN single point with density of states (30 atoms, 180 k-points, 1,210-point k-mesh for the density of states, spin-polarised): 25 min on 16 vCPUs (Intel Xeon)."]}}